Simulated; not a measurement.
{"formula": "Co3CuN", "space_group": "Pm-3m", "property": "magnetic ground state among collinear orders", "method": {"name": "r²SCAN", "program": "dft", "known_error": "On metals of V to Ni other than oxides and halides in our tests, it told rightly whether a magnet has a net moment or is an antiferromagnet in 82 of 96, made strong magnets' net moments 14% too large on average, and gave moments to 13 of 22 that have no magnetic order."}, "notes": ["The moments are spins alone, and a site's is that within a sphere whose radius is about 0.4 of its atom's shortest bond.", "Moments that are too large can reverse the polarisation's sign, as they do in iron.", "In our tests r²SCAN made most magnetic metals' net moments too large, a few by over half. A weak moment can be several times too large, and even a large one may not be real.", "r²SCAN puts the magnetic metals Cr, Fe and Co too low in energy beside many of their compounds, so this crystal's energy above the hull may be too high."], "caution": "Some of these results are doubtful; see the notes after them.", "structure": {"cell": {"a": 3.722}, "sites": [["Co", "3c", 0, 0.5, 0.5], ["Cu", "1a", 0, 0, 0], ["N", "1b", 0.5, 0.5, 0.5]], "relaxed_in": "r²SCAN", "starting_structure": "a calculated one from the Materials Cloud three-dimensional crystals database, as copied in the data set Massive Atomic Diversity"}, "values": {"magnetic_order": "ferromagnetic", "kind_of_order_is_decided_in_this_method": true, "net_moment_μB_per_formula_unit": 4.93, "magnetisation_T": 1.11, "site_moments_μB": {"Co": 1.57, "N": 0.14}, "spin_polarisation_at_fermi_level_percent": -50, "list_of_orders": [{"order": "parallel spins", "energy_meV_per_magnetic_atom": 0}, {"order": "spins opposed in 1/3 of the Co–Co pairs at 2.63 Å and 1/3 of the bridged Co–Co pairs at 3.72 Å", "energy_meV_per_magnetic_atom": 97}, {"order": "spins opposed in 1/4 of the Co–Co pairs at 2.63 Å and half of the bridged Co–Co pairs at 3.72 Å", "energy_meV_per_magnetic_atom": 107}, {"order": "spins opposed in half of the Co–Co pairs at 2.63 Å and all of the bridged Co–Co pairs at 3.72 Å", "energy_meV_per_magnetic_atom": 142}]}, "ground_state": {"method": "r²SCAN", "program": "dft", "energy_above_hull_meV_per_atom": 51}, "notes_on_the_results": {"notes": ["By their coarse meshes of k-points, the list's energies can be several meV off.", "The polarisation is averaged over about 0.1 eV, and is negative since it favours the minority spin.", "The pairs that N bridges at over 140° are Co–N–Co at 3.72 Å (180°).", "This is the lowest state found from eight collinear starts. The list's distances and energies, per Co, are from rougher runs with fewer k-points, on the structure relaxed from parallel spins. With the two compared states relaxed and with the full k-points, the best other state lies 78 meV per Co higher. The list leaves out further states, from +165 up."]}}